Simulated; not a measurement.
{"formula": "CsRb3In2I6", "space_group": "C2/m", "property": "relaxed structure and formation energy", "method": {"name": "r²SCAN+rVV10", "program": "our DFT code"}, "notes": ["A learned potential took the relaxation's first steps, and DFT finished it. No distortion of lower symmetry was looked for, except any that an order of spins or orbitals brings, so the crystal may be unstable against one.", "The values with spin–orbit coupling rest on a further run, with no atom moved. All the others leave it out. In our tests on six compounds, our DFT code and VASP differed by 0.01 eV per atom on average in the coupling's effect on the formation energy.", "The hull is built from a list of measured and predicted phases of these elements, in the same method. Most of those were relaxed by a learned potential and then loosely by DFT, which in a few left the potential's cell as it was.", "A label such as Rb1 counts that element's sites, in the structure's order.", "The formation energy is relative to bcc Cs, bcc Rb, fcc In and solid I₂.", "Our list of phases has no other structure of this formula, so none was compared.", "The gap of a halide in r²SCAN+rVV10 is typically 25 to 35% too narrow, by our tests.", "With spin–orbit coupling a gap in r²SCAN+rVV10 is usually too narrow, so it needn't be nearer the real one than the gap without."], "structure": {"cell": {"a": 22.354, "b": 5.115, "c": 10.274, "beta": 103.78}, "sites": [["Cs", "2a", 0, 0, 0], ["Rb", "2c", 0, 0, 0.5], ["Rb", "4i", 0.3359, 0, 0.1692], ["In", "4i", 0.3297, 0, 0.6628], ["I", "4i", 0.1719, 0, 0.0958], ["I", "4i", 0.1703, 0, 0.5753], ["I", "4i", 0.4951, 0, 0.7357]], "relaxed_in": "r²SCAN+rVV10", "before_relaxation": {"source": "a calculated one from the Alexandria database", "space_group": "C2/m", "cell": {"a": 22.831, "b": 5.234, "c": 10.487, "beta": 103.45}, "sites": [["Cs", "2a", 0, 0, 0], ["Rb", "2c", 0, 0, 0.5], ["Rb", "4i", 0.3344, 0, 0.1705], ["In", "4i", 0.3299, 0, 0.6639], ["I", "4i", 0.1711, 0, 0.0954], ["I", "4i", 0.1716, 0, 0.5734], ["I", "4i", 0.4964, 0, 0.7371]]}}, "values": {"formation_energy_eV_per_atom": -1.284, "energy_above_hull_meV_per_atom": 46, "cohesive_energy_eV_per_atom": 2.72, "band_gap_eV": 3.14, "gap_is_direct": true, "least_direct_gap_eV": 3.14, "density_g_per_cm3": 4.02, "volume_Å3_per_atom": 47.54, "magnetic_order": "none", "formation_energy_with_spin_orbit_eV_per_atom": -1.269, "band_gap_with_spin_orbit_eV": 3.04, "least_direct_gap_with_spin_orbit_eV": 3.04, "dimensions_of_bonding": 3, "is_polar": false, "nearest_neighbours_Å": {"In–I": 3.46, "Rb–I": 3.54, "Cs–I": 3.71}, "neighbours": {"Cs": "6 I (4 at 3.71 and 2 at 3.73 Å) [CsI₆ octahedron]", "Rb1": "6 I (4 at 3.54 and 2 at 3.70 Å) [RbI₆ octahedron, angles 87 to 93°]", "Rb2": "6 I at 3.56 to 3.71 Å [RbI₆ octahedron, angles 87 to 93°]", "In": "6 I at 3.46 to 3.59 Å [InI₆ octahedron]", "I1": "3 Rb (1 at 3.56 and 2 at 3.71 Å), 2 In at 3.57 Å and 1 Cs at 3.73 Å", "I2": "3 In (1 at 3.46 and 2 at 3.54 Å) and 3 Rb (2 at 3.69 and 1 at 3.70 Å)", "I3": "3 Rb (2 at 3.54 and 1 at 3.67 Å), 1 In at 3.59 Å and 2 Cs at 3.71 Å"}, "lowest_mixture_of_other_formulas": [{"formula": "RbI", "space_group": "Fm-3m", "share_of_atoms": 0.5, "formation_energy_eV_per_atom": -1.71, "structure_is_from": "the Materials Project"}, {"formula": "InI", "space_group": "Cmcm", "share_of_atoms": 0.333, "formation_energy_eV_per_atom": -0.522, "structure_is_from": "the Materials Project"}, {"formula": "CsI", "space_group": "Pm-3m", "share_of_atoms": 0.167, "formation_energy_eV_per_atom": -1.802, "structure_is_from": "the Materials Project"}], "energy_above_that_mixture_meV_per_atom": 46}, "notes_on_the_results": {"notes": ["Through its 6 I, In shares edges with 4 In. That count leaves out Cs and Rb.", "No moments survive from a start with parallel spins.", "The band gap is direct, at the zone-boundary point k = (1, 0, −0.5). Here k is in the reciprocal axes of the conventional cell."], "on_the_method": {"known_error": "On compounds with a large volume per atom in our tests, it missed measured formation enthalpies by 0.06 eV per atom and volumes by 1.7% on average. Its competing phases and elements may have used any of our builds. Put on one zero, their energies agreed within 0.13 meV per atom in nine of ten, but about one magnetic run in fifty ended in another state."}}, "run_times": {"relaxation_and_ground_state": ["The learned potential PET-MAD, first guess at the structure, which DFT may not use (12 atoms): 10 s on 4 vCPUs (AMD EPYC).", "Our DFT code, r²SCAN+rVV10 single point (12 atoms, 25 k-points, spin-polarised): 18 s on 16 vCPUs (Intel Xeon).", "Our DFT code, r²SCAN+rVV10 single point (12 atoms, 15 k-points): 17 s on 4 vCPUs (Intel Xeon).", "Our DFT code, r²SCAN+rVV10 relaxation, 2 runs (12 atoms): 13 s (25 k-points, 7 steps) and 15 s (80 k-points, 2 steps) on 16 vCPUs (Intel Xeon).", "Our DFT code, r²SCAN+rVV10 single point with band energies, 3 runs (12 atoms, 25 k-points): from 9 s (bands at 15 k-points) to 21 s (bands at 50 k-points) on 16 vCPUs, summing to 45 s.", "Our DFT code, r²SCAN+rVV10+SOC single point with band energies, 2 runs (12 atoms, 15 k-points): 23 s (with a search for the band edges over many further k-points) and 29 s (bands at 11 k-points) on 16 vCPUs (Intel Xeon).", "Together these used 40 vCPU-minutes."]}}